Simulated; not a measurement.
{"step": "RhO(EtCp)* → Rh(EtCp)* + O*", "abbreviations": {"EtCp": "ethylcyclopentadienyl, C7H9"}, "face": "Rh(111)", "about": "Part of a network of reactions for the thermal atomic layer deposition of Rh on itself. The slab was cut from the crystal at rev-vdW-DF2's lattice (a = 3.811 Å), and is 6.6 Å thick, with its lowest 50% of atoms held. In rev-vdW-DF2's tests of this slab with Cl, CO and an adatom, a finer k-mesh than the energies' moved an energy of adsorption by up to 0.01 eV (0.6%), a wider cell (where the site was the same) by 0.04 eV (2.1%), and more held layers by 0.06 eV (3.0%), where the percentages are of those energies' mean size. The clean slab has no moment in rev-vdW-DF2, but r²SCAN+rVV10 has a magnetic state that is 3 meV an atom lower, which isn't used.", "method": "Plane-wave PAW DFT in our DFT code. rev-vdW-DF2 made the structures and vibrations, from starts that learned potentials proposed, and r²SCAN+rVV10, optB88-vdW and RPBE are single points on those structures. optB88-vdW is close kin to rev-vdW-DF2, so their agreement shows little, and RPBE has no dispersion, so it binds large fragments too weakly. A star marks what is adsorbed. Each fragment is alone in its cell on a clean face, where a film that grows is crowded and rough. Energies are electronic, with no zero-point energy unless they say so. The slab is Rh64, with its lowest 32 atoms held, in a cell of 1.01 nm² by 25 Å, with a dipole correction. Its k-mesh is 2×2 shifted for structures and 3×3 shifted for energies, which are extrapolated from a Gaussian smearing of 0.2 eV. Each energy had a search for lower electronic states. rev-vdW-DF2's also tested for a magnet, and the other methods have spin only where it found one. Wavenumbers are with the slab held still, so by the reduced mass the stretch of a bond to one of its atoms is too low, by up to about half where that atom is much the lighter. Reactants and products are each at their lowest found, and apart, from runs that aren't among those timed here. Atoms count as bonded within 1.22 times the sum of their covalent radii plus 0.1 Å, and hollows of different stacking aren't told apart.", "search": "The learned potential PET-MAD began 18 scans and 40 guesses with the bonds half made, and refined the lowest, which it also tried at 24 other places. Another learned potential climbed from 32 copies of the lowest tops. DFT tried 4 of the lowest paths, and a lower one may exist. Moves between sites and conformers are taken to be faster than the step. One calculator jumped between all these structures, which is the likely cause of any warning on its trajectory's energy.", "known_errors": ["Against 15 barriers of small molecules on Ru, Rh, Ir and NiAl, derived from measurements (three are those of functionals that match molecular beams, one of them RPBE), the mean absolute error was 0.41 eV (46% of the mean size) in rev-vdW-DF2, 0.50 (55%) in r²SCAN+rVV10, 0.35 (39%) in optB88-vdW and 0.16 (18%) in RPBE. On average rev-vdW-DF2 put the 7 from the gas 0.56 eV (77%) too low, the 5 splittings on the surface 0.29 eV (31%) too low and the 3 recombinations 0.28 eV (22%) too high. In rev-vdW-DF2, 29 differences between them of over 0.2 eV (0.87 on average) were 58% off, and 86% had the right sign. So rev-vdW-DF2 missed our pass mark (0.2 eV and 25%, with differences under 50% off and 85% right in sign). RPBE met it. Trends between faces are barely tested. No measured case had a halogen, a precursor or a large ligand, or was on Mo or a silicide.", "In all 26 whole reactions that were checked against tabulated enthalpies (of metal halides, carbonyls and RuO₄), all four methods put the way from the gaseous precursor to the film too far uphill, by a mean 1.6 to 1.9 eV a molecule (47% to 57% of the mean size). Their spread doesn't show this error, and how it's shared among the steps is unknown.", "A random 162 steps were searched again on PET-MAD alone, about three times as hard and from another seed. In rev-vdW-DF2 its top was over 0.1 eV lower (about 14% of a typical barrier) in 24, and that much higher in 11. Only 10 of the lower ones were converged saddles that lead to the products, and those were at most 0.5 eV lower.", "As a test of the program alone, VASP made r²SCAN+rVV10 single points on the same structures for 1099 steps of smaller fragments without spin. Its barriers differed from our DFT code's by a mean 0.004 eV (0.6% of their mean size), and by at most 0.03."], "outcome": "The top is a saddle that was converged on DFT's forces, with a negative curvature along its mode. DFT relaxations from its two sides gave the structures before and after it. Those could stop at 0.05 eV/Å, so either may be a shelf and no true minimum.", "top_above_the_reactants_eV": {"rev-vdW-DF2": 0.14, "r²SCAN+rVV10": 0.12, "optB88-vdW": 0.14, "RPBE": 0.12, "range": "0.02 eV, 15% of their mean size (0.02 eV without RPBE)"}, "reaction_energy_eV": {"rev-vdW-DF2": -0.26, "r²SCAN+rVV10": -0.28, "optB88-vdW": -0.25, "RPBE": -0.34, "range": "0.09 eV, 32% of their mean size (0.03 eV without RPBE)", "signs": "agree"}, "rates": {"about": "By transition-state theory, at kT/h over the highest in free energy of the top and the two sides, with no tunnelling, diffusion or count of equivalent paths. Where two fragments meet, a constant is per site, and is to be multiplied by both coverages. The adsorbate's atoms vibrate harmonically on a rigid slab, with imaginary modes and those under 50 cm⁻¹ raised to that, which understates the entropy of what is loosely bound.", "°C": [200, 300, 400], "forward": {"rev-vdW-DF2_zero_point_change_to_the_top_eV": -0.03, "rev-vdW-DF2_prefactor_over_the_top_at_300_°C_per_s": "5.8e+12", "log10_rate_constant_per_s": {"rev-vdW-DF2": [11.5, 11.8, 11.9], "r²SCAN+rVV10": [11.7, 11.9, 12.1], "optB88-vdW": [11.5, 11.8, 12.0], "RPBE": [11.7, 11.9, 12.1], "range": [0.2, 0.1, 0.2], "range_without_RPBE": [0.2, 0.1, 0.2]}}, "backward": {"rev-vdW-DF2_zero_point_change_to_the_top_eV": -0.02, "rev-vdW-DF2_prefactor_over_the_top_at_300_°C_per_s": "3.5e+12", "log10_rate_constant_per_s": {"rev-vdW-DF2": [8.5, 9.3, 9.8], "r²SCAN+rVV10": [8.5, 9.2, 9.7], "optB88-vdW": [8.7, 9.4, 9.9], "RPBE": [7.9, 8.7, 9.3], "range": [0.8, 0.7, 0.6], "range_without_RPBE": [0.2, 0.2, 0.2]}}}, "in_rev-vdW-DF2": {"apart": {"RhO(EtCp)*": "Rh to 3 Rh; O to 2 Rh", "Rh(EtCp)*": "Rh to 3 Rh", "O*": "O to 3 Rh"}, "along_the_path": {"before": {"eV_against_the_top_on_the_structures_mesh": -0.15, "parting_Rh1–O18_Å": 2.02, "bonded": "Rh to 3 Rh; O to 2 Rh"}, "top": {"eV_against_the_top_on_the_structures_mesh": 0.0, "parting_Rh1–O18_Å": 2.44, "bonded": "Rh to 3 Rh; O to 3 Rh"}, "after": {"eV_against_the_top_on_the_structures_mesh": -0.43, "parting_Rh1–O18_Å": 4.21, "bonded": "Rh to 3 Rh; O to 3 Rh"}}, "at_the_top": {"bonds_to_the_slab_Å": {"Rh1–Rh(s)": [2.53, 2.59, 2.78], "O18–Rh(s)": [2.0, 2.02, 2.14]}, "own_bonds_Å": {"C2–C6": 1.52, "Rh1–C9": 2.21, "C6–C9": 1.5, "Rh1–C10": 2.23, "C9–C10": 1.43, "Rh1–C12": 2.2, "C10–C12": 1.44, "Rh1–C14": 2.18, "C12–C14": 1.43, "Rh1–C16": 2.13, "C9–C16": 1.46, "C14–C16": 1.44}, "bader_charge_e": -0.36, "bader_charges_e": {"Rh1": 0.38, "C2": 0.02, "C6": 0.06, "C9": -0.05, "C10": -0.08, "C12": -0.07, "C14": -0.07, "C16": -0.09, "O18": -0.8}, "work_function_eV": {"clean": 5.43, "with_it": 4.16}, "d_band_centre_of_the_bonded_atoms_when_clean_eV": -1.77, "largest_move_of_a_slab_atom_Å": 0.09, "wavenumbers_cm-1": "126i 40 47 56 77 100 126 141 162 225 259 323 334 352 366 428 453 534 555 617 749 793 800 809 853 875 882 969 1004 1029 1040 1043 1049 1175 1213 1239 1291 1332 1353 1360 1376 1397 1424 1441 1452 2879 2887 2909 2972 3012 3116 3134 3146 3152", "structure_Å": "Rh1 0.00 0.00 2.13; C2 3.44 -1.35 3.51; H3 3.15 -1.95 4.39; H4 4.53 -1.41 3.40; H5 2.99 -1.83 2.62; C6 2.99 0.10 3.63; H7 3.36 0.68 2.76; H8 3.44 0.57 4.52; C9 1.51 0.29 3.72; C10 0.53 -0.64 4.20; H11 0.72 -1.67 4.48; C12 -0.75 0.01 4.19; H13 -1.70 -0.46 4.46; C14 -0.59 1.35 3.74; H15 -1.38 2.09 3.61; C16 0.79 1.52 3.40; H17 1.25 2.43 3.02; O18 -1.04 -2.07 1.37; Rh(s) 1.63 0.87 0.04; Rh(s) 0.36 -1.47 0.03; Rh(s) -1.07 0.94 0.03; Rh(s) -2.43 -1.43 0.08; Rh(s) -1.05 -3.78 0.08"}}, "run_times": ["a search for a fragment's poses with the learned potential PET-MAD (82 atoms): 561 s on 16 vCPUs (AMD EPYC).", "a search for a step's saddles with the learned potential PET-MAD (82 atoms): 636 s on 16 vCPUs (AMD EPYC).", "rev-vdW-DF2 search for a saddle and its ends in our DFT code, with the learned potential PET-MAD choosing the steps, 2 runs (82 atoms): 1,425 to 1,501 s each on 16 vCPUs (Intel Xeon).", "rev-vdW-DF2 relaxation of a slab in our DFT code (64 atoms): 27 s on 16 vCPUs (AMD EPYC).", "rev-vdW-DF2 single point on a slab in our DFT code, with a search for lower electronic states, 3 runs (64 to 82 atoms): 18 to 540 s each on 16 vCPUs (AMD EPYC).", "r²SCAN+rVV10 single point on a slab in our DFT code, with a search for lower electronic states, 2 runs (64 to 82 atoms): 101 to 142 s each on 16 vCPUs (AMD EPYC).", "optB88-vdW single point on a slab in our DFT code, with a search for lower electronic states, 2 runs (64 to 82 atoms): 40 to 50 s each on 16 vCPUs (AMD EPYC).", "RPBE single point on a slab in our DFT code, with a search for lower electronic states, 2 runs (64 to 82 atoms): 29 to 48 s each on 16 vCPUs (AMD EPYC).", "searches for saddles and their ends with a learned potential, and not DFT (82 atoms): 31 s on one shared H100.", "rev-vdW-DF2 force constants of an adsorbate by finite differences in our DFT code, 3 runs (82 atoms): 531 to 1,767 s each on 16 vCPUs (AMD EPYC, Intel Xeon)."]}